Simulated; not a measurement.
{"material": "amorphous Si₄₃Se₅₇", "family": "selector and phase-change alloys", "design": {"base": "Se", "second": "Si", "second_percent": 43, "third": null, "third_percent": 0, "fourth": null, "fourth_percent": 0}, "nominal_atomic_percent": {"Se": 57.0, "Si": 43.0}, "method": "One cell of this glass, which learned potentials quenched from the melt and DFT then relaxed. One cell's values scatter about the glass's. The melts were cooled under a load, which was chosen to bring six trial glasses near their measured densities. So fast a quench leaves more disorder than a real glass has, and the composition may really crystallise or unmix. VASP then calculated the cells in r²SCAN+rVV10 at one k-point, without spin. A cell counts as relaxed if no force is over 0.15 eV/Å. A learned potential proposes how the ions follow a strain or a field, and directions in which it slides are pinned. That can leave one cell's modulus a fifth too high. The moduli are Voigt's averages, an upper bound. Neighbours are counted within 0.4 Å of the sum of their covalent radii but not across four-membered rings, and their means are over the atoms. The mean bond length averages each kind of bond's median. The formation energy is from the elements' crystals and molecules, whose runs had their own cutoff and k-meshes, with no correction. The electrons' responses are plain r²SCAN's. The spectrum is of independent electrons on a finer mesh, with the empty bands raised by HSE06's shift. Tauc's line is fitted where α is 100,000 to 400,000 per cm. The index is at 1550 nm, from that spectrum alone. The index leaves out the defects' absorption, below the Tauc gap or under 0.25 eV in r²SCAN. A nearly gapless cell's index can be a fifth from the others'.", "check_against_measurements": {"summary": "Against measurements on chalcogenide films and glasses, this method's mean error, and its root-mean-square error in a change, were: density 3% low and 4% (32 cases, and 1 with no value); Young's modulus 14% low and 20% (32 cases); index 7% high and 11% (18 cases); dielectric constant κ 4% high and 24% (8 cases, and 2 with no value); Tauc gap 22% low and 29% (27 cases). Over amorphous materials of all sorts, they were 1% high and 2% for 50 bond lengths, and 1% high and 13% for 53 coordination numbers. Between like materials the Tauc gap did no better than predicting no change. There were too few cases to judge dielectric constant κ. No formation energy or thermal conductivity was compared.", "properties": {"density": {"bar": "met", "least_change_taken_as_resolved": "10%"}, "Young's modulus": {"bar": "missed, with an error in a change of 20%, against a bar of 13% and 44% for predicting no change", "least_change_taken_as_resolved": "22%"}, "refractive index": {"bar": "missed, with an error in a change of 11%, against a bar of 3.5% and 22% for predicting no change", "least_change_taken_as_resolved": "13%"}, "mean bond length": {"bar": "missed, with an error in a change of 2.7% among films, against a bar of 2% and 22% for predicting no change", "least_change_taken_as_resolved": "4%"}, "mean coordination number": {"bar": "missed, with an error in a change of 13% (15% among films), against a bar of 10% and 69% for predicting no change", "least_change_taken_as_resolved": "17%"}}, "failed": {"Tauc gap, between like materials": "an error in a change of 29%, against a bar of 9% and 24% for predicting no change"}}, "atoms_in_the_cell": {"Se": 57, "Si": 43}, "density_g_per_cm3": 3.32, "youngs_modulus_gpa": 23.364, "mean_coordination": 2.88, "mean_bond_length_angstrom": 2.31, "formation_energy_ev_per_atom": -0.291, "bulk_modulus_gpa": 14.415, "shear_modulus_gpa": 9.499, "failures": [], "structure_from_the_learned_potential": {"cubic_cell_side_angstrom": 14.204, "positions_angstrom": {"Se": [[11.723, 11.076, 7.471], [3.887, 11.788, 3.173], [4.203, 12.566, 12.965], [9.928, 10.851, 4.059], [10.217, 3.419, 12.622], [12.146, 8.184, 5.502], [13.11, 5.973, 12.469], [12.594, 8.191, 9.735], [7.342, 2.172, 1.085], [11.973, 0.371, 2.011], [9.537, 13.75, 8.763], [3.255, 1.496, 0.002], [12.255, 4.224, 1.724], [9.771, 6.153, 10.297], [2.721, 4.438, 8.789], [8.705, 6.863, 3.939], [0.824, 12.814, 0.912], [1.381, 5.648, 0.89], [5.601, 6.987, 6.02], [2.006, 8.967, 2.27], [11.595, 8.366, 1.929], [7.205, 11.071, 12.24], [9.274, 5.888, 0.524], [4.317, 4.856, 12.833], [1.232, 10.548, 5.546], [0.813, 1.184, 8.64], [0.662, 2.987, 11.937], [10.389, 3.024, 8.748], [6.342, 11.566, 7.981], [4.96, 0.846, 3.926], [11.957, 0.376, 11.333], [7.032, 12.666, 1.496], [6.815, 1.499, 7.21], [1.039, 13.719, 11.759], [1.851, 6.307, 4.734], [8.043, 9.271, 0.966], [0.964, 2.734, 5.543], [12.103, 0.156, 5.978], [8.189, 0.423, 11.828], [4.444, 9.084, 9.535], [1.575, 8.625, 11.681], [1.422, 7.907, 7.817], [1.373, 11.35, 9.135], [0.989, 1.898, 2.16], [7.353, 7.465, 11.807], [4.571, 8.69, 13.934], [8.068, 5.248, 7.191], [10.446, 11.986, 14.0], [4.72, 6.168, 2.382], [4.095, 1.362, 10.527], [8.92, 8.87, 7.273], [7.052, 3.894, 10.214], [13.525, 4.773, 8.153], [3.196, 13.601, 6.601], [10.742, 8.929, 12.649], [6.584, 9.916, 4.472], [6.749, 3.745, 4.043]], "Si": [[0.086, 7.111, 10.86], [10.322, 14.193, 0.493], [4.712, 0.644, 12.667], [13.718, 1.108, 12.63], [2.483, 6.734, 2.57], [1.003, 3.303, 7.749], [7.577, 8.065, 5.652], [6.641, 9.07, 13.167], [2.926, 9.934, 4.153], [1.824, 1.466, 10.664], [0.29, 4.07, 2.164], [10.689, 3.83, 5.352], [8.267, 11.477, 0.023], [9.096, 1.425, 7.515], [5.142, 6.442, 0.137], [6.681, 11.961, 5.787], [9.979, 8.019, 0.37], [10.542, 12.946, 6.89], [4.509, 10.244, 7.56], [11.132, 7.085, 3.804], [2.401, 13.671, 13.74], [4.688, 13.019, 4.953], [6.772, 1.723, 13.124], [12.129, 4.946, 3.91], [8.772, 0.457, 4.105], [13.871, 0.635, 0.793], [10.609, 9.794, 5.979], [11.49, 7.142, 11.409], [10.344, 1.53, 5.465], [1.04, 6.003, 9.035], [6.889, 1.596, 4.903], [9.298, 3.956, 10.607], [8.544, 4.665, 5.09], [7.291, 5.928, 13.527], [2.177, 9.23, 9.557], [8.903, 12.589, 5.233], [2.567, 11.484, 7.186], [10.499, 5.143, 7.414], [6.472, 3.993, 12.46], [0.289, 4.654, 4.411], [4.665, 9.056, 5.542], [10.216, 1.125, 12.64], [8.418, 0.281, 1.784]]}}, "structure_relaxed_by_dft": {"cubic_cell_side_angstrom": 14.186, "positions_angstrom": {"Se": [[11.637, 10.968, 7.35], [3.805, 11.828, 3.155], [4.189, 12.48, 13.006], [9.922, 10.834, 3.973], [10.24, 3.339, 12.594], [12.135, 8.167, 5.364], [13.027, 6.204, 12.425], [12.425, 8.241, 9.567], [7.412, 2.163, 1.02], [11.972, 0.167, 2.117], [9.537, 13.724, 8.683], [3.325, 1.476, 14.116], [12.315, 4.014, 1.743], [9.649, 6.115, 10.31], [2.724, 4.689, 8.717], [8.986, 6.826, 3.813], [0.936, 12.613, 0.882], [1.458, 5.543, 0.912], [5.025, 7.1, 6.522], [2.005, 8.877, 2.39], [11.742, 8.247, 1.711], [7.107, 11.043, 12.345], [9.33, 5.842, 0.32], [4.323, 4.74, 12.865], [1.165, 10.713, 5.509], [0.986, 1.395, 8.822], [14.002, 3.198, 12.822], [10.403, 3.017, 8.736], [6.331, 11.737, 7.909], [5.022, 0.93, 3.88], [11.981, 0.149, 11.466], [6.998, 12.656, 1.602], [6.86, 1.642, 7.173], [1.132, 14.004, 11.688], [1.953, 6.113, 4.775], [7.992, 9.187, 1.016], [1.042, 2.632, 5.594], [12.113, 0.127, 5.977], [8.262, 0.321, 11.804], [4.298, 9.386, 9.584], [1.385, 8.821, 11.595], [1.275, 8.128, 7.769], [1.232, 11.585, 9.073], [1.044, 1.651, 2.188], [7.22, 7.456, 11.768], [4.509, 8.571, 14.004], [8.036, 5.297, 7.028], [10.386, 11.917, 14.062], [4.782, 6.071, 2.433], [4.41, 1.029, 10.418], [8.791, 8.849, 7.253], [7.052, 3.783, 10.175], [13.53, 4.916, 7.914], [3.198, 13.751, 6.509], [10.521, 8.986, 12.516], [6.537, 9.813, 4.542], [6.99, 3.754, 3.898]], "Si": [[14.156, 7.254, 10.733], [10.342, 14.129, 0.551], [4.771, 0.529, 12.579], [13.659, 1.081, 12.805], [2.531, 6.637, 2.63], [1.054, 3.369, 7.771], [7.325, 7.499, 5.834], [6.568, 9.018, 13.228], [2.909, 9.973, 4.224], [2.168, 2.018, 10.881], [0.381, 3.833, 2.065], [10.842, 3.865, 5.397], [8.212, 11.411, 0.139], [9.129, 1.44, 7.486], [5.17, 6.34, 0.188], [6.647, 11.878, 5.658], [9.986, 8.0, 0.303], [10.523, 12.857, 6.8], [4.451, 10.484, 7.591], [11.307, 6.953, 3.625], [2.37, 13.651, 13.634], [4.696, 13.065, 4.884], [6.805, 1.599, 13.075], [12.332, 4.866, 3.904], [8.825, 0.472, 4.116], [13.867, 0.364, 0.848], [10.431, 9.626, 5.907], [11.383, 7.238, 11.302], [10.413, 1.569, 5.46], [0.979, 6.158, 8.92], [6.959, 1.654, 4.866], [9.289, 3.896, 10.608], [8.766, 4.774, 4.915], [7.294, 5.871, 13.431], [2.028, 9.466, 9.501], [8.878, 12.529, 5.135], [2.48, 11.675, 7.155], [10.498, 5.219, 7.45], [6.46, 3.89, 12.415], [0.456, 4.454, 4.322], [4.625, 9.142, 5.668], [10.266, 1.037, 12.635], [8.418, 0.274, 1.81]]}}, "run_times": ["melt and quench on a learned NEP in LAMMPS, and an anneal on PET-MAD-S 1.6, 6 runs (100 atoms): 705 to 1,610 s each on 4 vCPUs (AMD EPYC, Intel Xeon).", "r²SCAN+rVV10 relaxation in VASP, 6 runs (100 atoms): 962 to 4,978 s each on 16 vCPUs (AMD EPYC, Intel Xeon).", "r²SCAN response to a field in VASP, 4 runs (100 atoms): 1,030 to 2,375 s each on 16 vCPUs (AMD EPYC).", "r²SCAN+rVV10 force constants in VASP, with no result, 2 runs: 266 to 444 s each on 16 vCPUs (AMD EPYC).", "r²SCAN+rVV10 elastic constants in VASP, 6 runs (100 atoms): 718 to 2,112 s each on 16 vCPUs (AMD EPYC, Intel Xeon).", "HSE06 levels in VASP, 4 runs (100 atoms): 116 to 367 s each on 16 vCPUs (AMD EPYC, Intel Xeon).", "r²SCAN optical spectrum in VASP, 4 runs (100 atoms): 440 to 597 s each on 16 vCPUs (AMD EPYC).", "r²SCAN+rVV10 force constants in VASP, 2 runs (100 atoms): 423 to 638 s each on 16 vCPUs (AMD EPYC, Intel Xeon)."]}